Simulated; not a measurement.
{"formula": "Zr3Mn4Ge4", "space_group": "Immm", "property": "Bader charges", "method": {"name": "r²SCAN, with Bader's analysis of the density", "program": "our DFT code", "known_error": "In our tests on over 100 crystals, our DFT code's and VASP's mean charges of an element differed by 0.01 e in the median, and by about 0.3 e at most, in perchlorates, where our DFT code's match a calculation with all the electrons."}, "notes": ["Sites are numbered by element in the order of the structure's list, and are given only where an element's atoms differ by 0.05 e or more.", "A Bader charge is not an oxidation state: in a salt it's usually smaller, and in an alloy it also counts how the atoms share the space.", "Our own script averages the atoms' charges, and gives any maximum of the density on a bond between two like atoms of a non-metal or metalloid to those atoms.", "Electrons between the atoms, as in an electride, count as an atom's unless the density has a maximum there.", "The remaining notes are on the crystal's structure and ground state.", "r²SCAN can give a metal moments that are too large, or that the real one lacks, and can choose the wrong order.", "r²SCAN's large moments on Mn made several metals' volumes over 5% too large in our tests."], "structure": {"cell": {"a": 3.92, "b": 6.999, "c": 13.369}, "sites": [["Zr", "2a", 0, 0, 0], ["Zr", "4j", 0.5, 0, 0.3779], ["Mn", "8l", 0, 0.3043, 0.3252], ["Ge", "4h", 0, 0.1953, 0.5], ["Ge", "4i", 0, 0, 0.2196]], "relaxed_in": "r²SCAN", "starting_structure": "a calculated one from the Alexandria database"}, "values": {"mean_charges_e": {"Zr": 1.45, "Mn": 0.23, "Ge": -1.31}, "charges_of_unlike_sites_e": {"Zr1": 1.54, "Zr2": 1.41, "Ge1": -1.36, "Ge2": -1.27}, "mean_basin_volumes_Å3": {"Zr": 15.2, "Mn": 13.5, "Ge": 20.9}}, "ground_state": {"method": "r²SCAN", "program": "our DFT code", "energy_above_hull_meV_per_atom": 42, "magnetic_order": "antiferromagnetic"}, "run_times": {"this_property": ["Our DFT code, r²SCAN single point with Bader charges (22 atoms, 240 k-points, spin-polarised): 64 s on 16 vCPUs (AMD EPYC)."]}}